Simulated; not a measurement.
{"formula": "Ga4BiAs3", "space_group": "Amm2", "property": "a calculation that gave no result", "of": {"calculation": "the study of a defect", "settings": {"put": "vacancy", "on": "Bi", "light": true}}, "method": {"name": "the study of a defect, for the crystal as relaxed in r²SCAN+rVV10", "program": "dft"}, "caution": "The crystal's structure or ground state is in some doubt; see the notes after the results.", "structure": {"cell": {"a": 4.104, "b": 8.231, "c": 11.665}, "sites": [["Ga", "2a", 0, 0, 0], ["Ga", "2a", 0, 0, 0.4841], ["Ga", "4e", 0.5, 0.2371, 0.2298], ["Bi", "2b", 0.5, 0, 0.8603], ["As", "2b", 0.5, 0, 0.3599], ["As", "4d", 0, 0.2495, 0.6109]], "relaxed_in": "r²SCAN+rVV10", "starting_structure": "a calculated one from the Alexandria database"}, "ground_state": {"method": "r²SCAN+rVV10", "program": "dft", "energy_above_hull_meV_per_atom": 61, "magnetic_order": "none"}, "notes_on_the_results": {"notes": ["The crystal has no gap in HSE06, so its defects have no levels.", "The remaining notes are on the crystal's structure and ground state.", "The ground state's bands, in r²SCAN+rVV10, touch or overlap only slightly, and that functional can close a real gap."]}, "run_times": {"this_calculation": ["r²SCAN single point, 3 runs (8 atoms): from 9 s (54 k-points) to 24 s (432 k-points) on 4 vCPUs (AMD EPYC), summing to 52 s.", "r²SCAN single point with band energies, 2 runs (8 atoms, 240 k-points): 22 s (bands at 185 k-points) and 25 s (bands at 609 k-points) on 16 vCPUs (AMD EPYC).", "r²SCAN single point with band energies, 3 runs (8 atoms, 240 k-points): from 23 s (bands at 22 k-points) to 24 s (bands at 16 k-points) on 4 vCPUs (AMD EPYC), summing to 70 s.", "HSE06 single point with band energies (8 atoms, 105 k-points, bands at 7 k-points): 2.0 min on 16 vCPUs (AMD EPYC).", "Together these used 53 vCPU-minutes."]}}